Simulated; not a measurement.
{"formula": "GaGeS", "space_group": "R-3m", "property": "band gap", "method": {"name": "HSE06, without phonons or spin–orbit coupling, but for the values that name the coupling", "program": "dft"}, "notes": ["The change that spin–orbit coupling makes to the gap is from HSE06 made self-consistent with it.", "In our tests on 16 gaps under 4 eV, HSE06 with the coupling was 0.2 eV narrower than measured on average, and it can be 1 eV narrower in an ionic crystal.", "Coordinates of k are in the reciprocal axes of the conventional cell."], "structure": {"cell": {"a": 3.765, "c": 32.453}, "sites": [["Ga", "6c", 0, 0, 0.2447], ["Ge", "6c", 0, 0, 0.3192], ["S", "6c", 0, 0, 0.1185]], "relaxed_in": "r²SCAN+rVV10", "starting_structure": "a calculated one from the Alexandria database"}, "values": {"band_gap_eV": 0.78, "gap_type": "direct", "valence_top_at": "zone-boundary point k = (0, 0, 1.5)", "conduction_bottom_at": "zone-boundary point k = (0, 0, 1.5)", "least_direct_gap_eV": 0.78, "band_gap_with_spin_orbit_eV": 0.67, "least_direct_gap_with_spin_orbit_eV": 0.67}, "ground_state": {"method": "r²SCAN+rVV10", "program": "dft", "energy_above_hull_meV_per_atom": 50, "band_gap_eV": 0.4, "magnetic_order": "none"}, "notes_on_the_results": {"on_the_method": {"known_error": "In our tests on 27 semiconductors to which it gave under 1 eV, HSE06 missed the measured gap by 0.2 eV on average."}}, "run_times": {"this_property": ["HSE06 single point with band energies (6 atoms, 98 k-points, bands at 1 k-point): 17 s on 16 vCPUs (AMD EPYC).", "r²SCAN+SOC single point with band energies (6 atoms, 100 k-points, with a search for the band edges over many further k-points): 8 s on 16 vCPUs (AMD EPYC).", "HSE06+SOC single point (6 atoms, 98 k-points): 47 s on 16 vCPUs (AMD EPYC).", "r²SCAN single point, 2 runs (6 atoms): 7 s (100 k-points) and 11 s (432 k-points) on 4 vCPUs (AMD EPYC).", "r²SCAN single point with band energies, 2 runs (6 atoms, 169 k-points): 6 s (bands at 7 k-points) and 12 s (bands at 89 k-points) on 4 vCPUs (AMD EPYC).", "Together these used 22 vCPU-minutes."]}}